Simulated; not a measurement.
{"property": "hyperfine couplings of a paramagnetic defect, as ESR and ENDOR would see them", "host": "4H-SiC", "formula": "SiC", "defect": "Cl on a site of C next to vanadium (V, which isn't a vacancy) on a site of Si", "symbol": "Cl_C–V_Si", "charge": 2, "spin_S": "1", "lies_on": "the quasi-cubic site of C and the quasi-cubic site of Si", "method": "Every coupling is calculated by DFT, and not measured, in the plane-wave PAW program VASP 6.6.1 (a patched build), with the tensors as in Szász, Hornos, Marsman and Gali (Phys. Rev. B 88, 075202). Each is under its method's name: the screened hybrid HSE06; DD-PBE0, an unscreened hybrid with a share of 1/ε∞ = 0.151 of exact exchange (with ε∞ from r²SCAN in our DFT code); the meta-GGA r²SCAN; or the GGA PBEsol. With less exact exchange a trapped carrier tends to spread further. The cell has 160 sites, on r²SCAN's lattice from our DFT code, with the Γ point alone, a cutoff of 400 eV and the PAW files C, Cl_GW, Si_GW and V_pv. The starting structure and the spin came from an earlier search over sites, shapes and spins, in r²SCAN and HSE06 in our DFT code. HSE06 relaxed it at that spin, aiming at forces under 0.05 eV/Å. Each method was then made self-consistent at that one structure and spin, from HSE06's orbitals. To show the one k-point's error, which is probably smaller in the hybrids, PBEsol was also run on a 2×2×2 Monkhorst–Pack mesh. The contact term includes VASP's perturbative term for the core's polarisation at C and V, which VASP finds with a GGA's potential in every method. It leaves out the frozen core's polarisation at Cl and Si. No zero-field splitting is given, since this method can't give one for spins on heavier atoms or on separate anions. The calculation is scalar-relativistic, with no spin–orbit coupling, and so has no g shift and no orbital term. It has no vibrations either. Nuclear spins, moments and abundances are from EasySpin's table, after Stone (IAEA INDC(NDS)-0658 and 0650). For V the quadrupole moment is from Stone's later table (INDC(NDS)-0833).", "lab_check": "For transition-metal guests' own nuclei, the method missed its check against 28 measured couplings: HSE06's median error in a coupling's size was 39%, with 8 within 30%. DD-PBE0's was 39%, r²SCAN's 51% and PBEsol's 48%. Even the 16 d³ and d⁵ ions of V to Fe, which have little orbital moment, were all too small in size in HSE06, by 30 to 57%. The 5 d⁷ and d⁸ ions of Co, Ni and Cu, whose orbital term is left out, were all too large, by 15 to 216%. For nuclei other than transition-metal guests' own, the method passed its check against 73 measured couplings of 45 centres: HSE06's median error in a coupling's size was 7%, with 65 within 30%. DD-PBE0's was 7%, r²SCAN's 10% and PBEsol's 19%. HSE06's median error in 16 measured quadrupole couplings' sizes was 8%, and 58 of 71 centres had the point group of their source's model. Signs weren't checked, and many of the measured values were read from abstracts or from others' tables. Another 8 measured centres have no finished calculation.", "known_error": "In tests in HSE06 on a few centres, the largest coupling of the atom with the most spin changed by up to 7% in a cell twice as large (5 centres, in SiC, AlN, Si₃N₄ and HfO₂), by up to 3% with a higher cutoff and finer grids (9 centres), and by under 1% when relaxed further (10). In the first two of those tests, weaker couplings changed by up to 11% and 6%. All of those were at the Γ point. For five more centres in smaller cells of InGaZnO₄, In₂O₃ and ZnO, three of them at a mean-value point, the higher cutoff and finer grids changed none by over 4%. In narrower gaps the spin reaches further, and the errors are larger: for Se⁺ in Si, in PBEsol, 512 sites on a mesh changed the nearest Si's coupling by about 20%, and a weaker one by over a factor of two. Each PAW file was tested on a few small radicals or free ions, against all-electron X2C in PySCF in the same functional, with the coupling's operator by our own code. Each isotope below has VASP's error in a for the worst test with s-like spin, and for the worst with pure p or d spin, whose a comes from polarisation alone, where there was such a test. Those errors are percentages of the all-electron HSE06 value, and a positive one lies on the side away from zero. With p or d spin, much of r²SCAN's and PBEsol's difference from HSE06 in a is this error in the core's treatment, so b and the atoms' spins compare the functionals more fairly. The field gradients weren't tested in that way. Quadrupole couplings of B, Zn, Ga, Ge and In may be somewhat off. Searching 61 defects again, with three times the random moves, found a lower state at 7 of their 183 stable charges (4%).", "definitions": "Couplings are for H = S·A·I, with the state's whole spin S, and include the sign of the isotope's magnetic moment. The isotropic part a is the contact term. The axial part b is half of the dipolar principal value of largest size, so an axial tensor has a + 2b along its axis and a − b across it. At g = 2, 28.0 MHz splits a line by 1 mT. Vzz is the electric field gradient's principal value of largest size, and η is |Vxx − Vyy|/|Vzz|. In the methods other than HSE06, b and Vzz are from the principal values whose axes lie nearest to HSE06's. An atom's spin is the net spin, in electrons, of all the space that is nearer to it than to any other atom, so a vacancy's is shared among its neighbours. The parts by angular momentum are those within its PAW sphere, which misses much of a diffuse orbital and can take in some of a neighbour's. Places are in Å from the defect's middle. They and the axes are in the Cartesian frame of the primitive cell below. A small v is a vacancy.", "notes": ["Spin lies in the d shell of V. Except in high-spin d⁵ and octahedral d³, the missing orbital term can change its couplings by up to a factor of three, or even their sign."], "structure_in_HSE06": {"in_words": "One V lies 0.62 Å from a 4-fold site of Si, with 4 C at 1.98 to 2.41 Å and 1 Cl at 2.35 Å. One Cl lies on a 4-fold site of C, with 3 Si at 2.29 Å and 1 V at 2.35 Å. Those two atoms are 2.35 Å apart.", "atoms_as_element_x_y_z_spin": ["V 0.00 0.00 -1.17 1.80", "Cl 0.00 0.00 1.17 0.03", "C 0.00 -1.98 -1.24 0.00", "C -1.71 0.99 -1.24 0.00", "C 1.72 0.99 -1.24 0.00", "Si 1.83 -1.05 2.06 0.00", "Si 0.00 2.11 2.06 0.00", "Si -1.83 -1.06 2.06 0.00", "C 0.00 0.00 -3.58 0.02"]}, "spin_on_all_atoms_by_element": {"HSE06": {"C": 0.07, "Cl": 0.03, "Si": 0.1, "V": 1.8}, "DD-PBE0": {"C": 0.1, "Cl": 0.04, "Si": 0.13, "V": 1.73}, "r²SCAN": {"C": 0.1, "Cl": 0.04, "Si": 0.14, "V": 1.72}, "PBEsol": {"C": 0.18, "Cl": 0.06, "Si": 0.2, "V": 1.56}, "PBEsol on the mesh": {"C": 0.18, "Cl": 0.06, "Si": 0.2, "V": 1.57}}, "isotopes": {"⁵¹V": {"I": "7/2", "γ/2π_MHz/T": 11.213, "Q_barn": -0.052, "natural_abundance_percent": 99.75, "tests_on_radicals": {"with pure d spin": {"all_electron_a_in_HSE06_MHz": -278, "VASP's_error_percent": {"HSE06": 1, "PBEsol": 5}}}}, "³⁵Cl": {"I": "3/2", "γ/2π_MHz/T": 4.177, "Q_barn": -0.0817, "natural_abundance_percent": 75.78, "tests_on_radicals": {"with s-like spin": {"all_electron_a_in_HSE06_MHz": 75.1, "VASP's_error_percent": {"HSE06": 2, "r²SCAN": -10, "PBEsol": 9}}, "with pure p spin": {"all_electron_a_in_HSE06_MHz": -17.0, "VASP's_error_percent": {"HSE06": -28, "r²SCAN": 82, "PBEsol": -97}}, "VASP's_error_in_b_in_HSE06_percent": 0}}, "²⁹Si": {"I": "1/2", "γ/2π_MHz/T": -8.465, "natural_abundance_percent": 4.6832, "tests_on_radicals": {"with s-like spin": {"all_electron_a_in_HSE06_MHz": -416, "VASP's_error_percent": {"HSE06": 1, "r²SCAN": -5, "PBEsol": 2}}, "with pure p spin": {"all_electron_a_in_HSE06_MHz": -145, "VASP's_error_percent": {"HSE06": 3, "r²SCAN": -15, "PBEsol": 8}}, "VASP's_error_in_b_in_HSE06_percent": -1}}, "¹³C": {"I": "1/2", "γ/2π_MHz/T": 10.708, "natural_abundance_percent": 1.07, "tests_on_radicals": {"with s-like spin": {"all_electron_a_in_HSE06_MHz": 288, "VASP's_error_percent": {"HSE06": 1, "r²SCAN": 9, "PBEsol": 5}}, "with pure p spin": {"all_electron_a_in_HSE06_MHz": 83.2, "VASP's_error_percent": {"HSE06": 5, "r²SCAN": 40, "PBEsol": 19}}, "VASP's_error_in_b_in_HSE06_percent": 3}}}, "about_the_shells": "No symmetry was imposed on the runs. The approximate point group has those of the crystal's operations that keep the nearby atoms within 0.07 Å (0.2 Å in a flexible network, if its bonds match), and the main spins and their couplings within 15%, in HSE06 or on a mesh if one was run. Spins and tensors are averaged over it, since the supercell and its k-point often have less symmetry than the defect. Where they split like nuclei by more than that, the group found is too low. A shell is the nuclei of one element that lie about as far from the defect's middle and whose principal values match within about 5% of the largest, by symmetry or by chance. Its values are their mean, and its place, neighbours and axis are those of one of them. Only the defect's own atoms, those with the most spin and the most strongly coupled are given, and none that lies nearly as close to the defect's image in the next cell. The values are for one frozen structure, whose spin can be gathered on fewer atoms than ESR finds. A real centre that hops or tunnels between like distortions shows their average, and one on another of the host's sites may differ.", "approximate_point_group": "C3v", "shells": [{"nucleus": "⁵¹V", "count": 1, "role": "the defect's own and the one with the most spin in HSE06", "place_Å": "0.00 0.00 -1.17", "neighbours": "4 C at 1.98 to 2.41 Å and 1 Cl at 2.35 Å", "spin_on_each_atom": {"HSE06": 1.797, "DD-PBE0": 1.73, "r²SCAN": 1.715, "PBEsol": 1.563, "PBEsol on the mesh": 1.566}, "spin_in_its_sphere_in_HSE06": {"s": 0.013, "p": 0.005, "d": 1.729}, "isotropic_a_MHz": {"HSE06": -103, "DD-PBE0": -97.9, "PBEsol": -92.0, "PBEsol on the mesh": -92.9}, "core's_part_of_a_in_HSE06_MHz": -221, "axial_b_MHz": {"HSE06": 41.2, "DD-PBE0": 39.0, "r²SCAN": 36.0, "PBEsol": 33.9, "PBEsol on the mesh": 34.1}, "principal_values_in_HSE06_MHz": [-144, -144, -20.4], "axis_of_b_in_HSE06": "0.00 0.00 1.00", "quadrupole_coupling_eQVzz/h_MHz": {"HSE06": -4.99, "DD-PBE0": -5.66, "r²SCAN": -5.86, "PBEsol": -7.04, "PBEsol on the mesh": -6.97}, "η_in_HSE06": 0.0}, {"nucleus": "³⁵Cl", "count": 1, "role": "the defect's own", "place_Å": "0.00 0.00 1.17", "from_the_nearest_atom_with_the_most_spin_Å": 2.35, "neighbours": "3 Si at 2.29 Å and 1 V at 2.35 Å", "spin_on_each_atom": {"HSE06": 0.033, "DD-PBE0": 0.041, "r²SCAN": 0.044, "PBEsol": 0.057, "PBEsol on the mesh": 0.056}, "spin_in_its_sphere_in_HSE06": {"s": -0.002, "p": -0.011, "d": 0.014}, "isotropic_a_MHz": {"HSE06": -7.49, "DD-PBE0": -7.27, "r²SCAN": -6.09, "PBEsol": -7.36, "PBEsol on the mesh": -7.45}, "axial_b_MHz": {"HSE06": -0.62, "DD-PBE0": -0.57, "r²SCAN": -0.32, "PBEsol": -0.58, "PBEsol on the mesh": -0.59}, "principal_values_in_HSE06_MHz": [-8.73, -6.87, -6.87], "axis_of_b_in_HSE06": "0.00 0.00 1.00", "quadrupole_coupling_eQVzz/h_MHz": {"HSE06": 5.38, "DD-PBE0": 5.09, "r²SCAN": 5.51, "PBEsol": 4.16, "PBEsol on the mesh": 4.98}, "η_in_HSE06": 0.0}, {"nucleus": "²⁹Si", "count": 3, "place_Å": "0.00 -1.87 -3.10", "from_the_nearest_atom_with_the_most_spin_Å": 2.68, "neighbours": "4 C at 1.85 to 1.93 Å", "spin_on_each_atom": {"HSE06": 0.016, "DD-PBE0": 0.019, "r²SCAN": 0.019, "PBEsol": 0.025, "PBEsol on the mesh": 0.025}, "spin_in_its_sphere_in_HSE06": {"s": 0.004, "d": 0.006}, "isotropic_a_MHz": {"HSE06": -16.7, "DD-PBE0": -17.5, "r²SCAN": -17.1, "PBEsol": -19.7, "PBEsol on the mesh": -19.0}, "axial_b_MHz": {"HSE06": -0.79, "DD-PBE0": -0.79, "r²SCAN": -0.83, "PBEsol": -0.81, "PBEsol on the mesh": -0.82}, "principal_values_in_HSE06_MHz": [-18.2, -16.2, -15.5], "axis_of_b_in_HSE06": "0.00 -0.02 1.00"}, {"nucleus": "¹³C", "count": 3, "place_Å": "0.00 -1.98 -1.24", "from_the_nearest_atom_with_the_most_spin_Å": 1.98, "neighbours": "3 Si at 1.84 to 1.85 Å and 1 V at 1.98 Å", "spin_on_each_atom": {"HSE06": 0.002, "DD-PBE0": 0.008, "r²SCAN": 0.006, "PBEsol": 0.021, "PBEsol on the mesh": 0.022}, "spin_in_its_sphere_in_HSE06": {"s": -0.003, "p": -0.014}, "isotropic_a_MHz": {"HSE06": -10.6, "DD-PBE0": -9.85, "r²SCAN": -8.74, "PBEsol": -8.59, "PBEsol on the mesh": -8.61}, "core's_part_of_a_in_HSE06_MHz": 1.15, "axial_b_MHz": {"HSE06": 1.66, "DD-PBE0": 1.71, "r²SCAN": 1.84, "PBEsol": 1.85, "PBEsol on the mesh": 1.87}, "principal_values_in_HSE06_MHz": [-12.9, -11.7, -7.32], "axis_of_b_in_HSE06": "0.00 -0.12 0.99"}, {"nucleus": "²⁹Si", "count": 6, "place_Å": "-1.56 -2.70 -0.58", "from_the_nearest_atom_with_the_most_spin_Å": 3.17, "neighbours": "4 C at 1.84 to 1.91 Å", "spin_on_each_atom": {"HSE06": 0.004, "DD-PBE0": 0.006, "r²SCAN": 0.006, "PBEsol": 0.008, "PBEsol on the mesh": 0.008}, "spin_in_its_sphere_in_HSE06": {"s": 0.001, "p": 0.001}, "isotropic_a_MHz": {"HSE06": -5.22, "DD-PBE0": -5.33, "r²SCAN": -6.37, "PBEsol": -5.49, "PBEsol on the mesh": -5.37}, "axial_b_MHz": {"HSE06": -0.5, "DD-PBE0": -0.49, "r²SCAN": -0.5, "PBEsol": -0.45, "PBEsol on the mesh": -0.46}, "principal_values_in_HSE06_MHz": [-6.22, -4.96, -4.47], "axis_of_b_in_HSE06": "0.75 0.66 0.03"}, {"nucleus": "¹³C", "count": 6, "place_Å": "-1.56 -2.68 -3.73", "from_the_nearest_atom_with_the_most_spin_Å": 4.02, "neighbours": "4 Si at 1.87 to 1.89 Å", "spin_on_each_atom": {"HSE06": 0.006, "DD-PBE0": 0.007, "r²SCAN": 0.008, "PBEsol": 0.009, "PBEsol on the mesh": 0.009}, "spin_in_its_sphere_in_HSE06": {"s": 0.001, "p": 0.003}, "isotropic_a_MHz": {"HSE06": 3.1, "DD-PBE0": 3.48, "r²SCAN": 4.0, "PBEsol": 4.52, "PBEsol on the mesh": 4.39}, "core's_part_of_a_in_HSE06_MHz": -0.26, "axial_b_MHz": {"HSE06": 0.52, "DD-PBE0": 0.54, "r²SCAN": 0.55, "PBEsol": 0.58, "PBEsol on the mesh": 0.59}, "principal_values_in_HSE06_MHz": [4.14, 2.65, 2.51], "axis_of_b_in_HSE06": "0.63 0.51 0.59"}, {"nucleus": "¹³C", "count": 1, "place_Å": "0.00 0.00 -3.58", "from_the_nearest_atom_with_the_most_spin_Å": 2.41, "neighbours": "4 Si at 1.93 to 1.96 Å and 1 V at 2.41 Å", "spin_on_each_atom": {"HSE06": 0.02, "DD-PBE0": 0.022, "r²SCAN": 0.025, "PBEsol": 0.027, "PBEsol on the mesh": 0.026}, "spin_in_its_sphere_in_HSE06": {"s": -0.001, "p": 0.006}, "isotropic_a_MHz": {"HSE06": -3.48, "DD-PBE0": -3.47, "r²SCAN": -0.61, "PBEsol": -3.79, "PBEsol on the mesh": -3.87}, "core's_part_of_a_in_HSE06_MHz": -0.88, "axial_b_MHz": {"HSE06": 0.16, "DD-PBE0": 0.07, "r²SCAN": 0.17, "PBEsol": -0.11, "PBEsol on the mesh": -0.09}, "principal_values_in_HSE06_MHz": [-3.64, -3.64, -3.16], "axis_of_b_in_HSE06": "0.00 0.00 1.00"}, {"nucleus": "²⁹Si", "count": 1, "place_Å": "0.00 0.00 -5.55", "from_the_nearest_atom_with_the_most_spin_Å": 4.37, "neighbours": "4 C at 1.89 to 1.96 Å", "spin_on_each_atom": {"HSE06": -0.003, "DD-PBE0": -0.003, "r²SCAN": -0.002, "PBEsol": -0.001, "PBEsol on the mesh": -0.001}, "spin_in_its_sphere_in_HSE06": {"s": -0.001, "p": -0.003}, "isotropic_a_MHz": {"HSE06": 2.34, "DD-PBE0": 2.12, "r²SCAN": 1.83, "PBEsol": 1.73, "PBEsol on the mesh": 1.7}, "axial_b_MHz": {"HSE06": 0.26, "DD-PBE0": 0.25, "r²SCAN": 0.15, "PBEsol": 0.25, "PBEsol on the mesh": 0.26}, "principal_values_in_HSE06_MHz": [2.86, 2.08, 2.08], "axis_of_b_in_HSE06": "0.00 0.00 1.00"}], "agreement_between_methods": {"about": "Each is against HSE06. The overlap is 1 − Σ|s − s′|/Σ(|s| + |s′|) over all atoms, and is 1 where their spins are the same. The counts and the mean are over the shells above that have a principal value of 5 MHz or more in HSE06, and the mean is of the changes' sizes, in the principal value whose axis lies nearest to that of HSE06's largest.", "DD-PBE0": {"overlap_of_the_atoms'_spins": 0.97, "shells_with_the_same_sign_of_a": "5 of 5", "same_strongest_shell": true, "mean_change_in_the_largest_principal_value_percent": 4}, "r²SCAN": {"overlap_of_the_atoms'_spins": 0.96, "shells_with_the_same_sign_of_a": "5 of 5", "same_strongest_shell": true, "mean_change_in_the_largest_principal_value_percent": 20}, "PBEsol": {"overlap_of_the_atoms'_spins": 0.89, "shells_with_the_same_sign_of_a": "5 of 5", "same_strongest_shell": true, "mean_change_in_the_largest_principal_value_percent": 10}}, "host_crystal": {"space_group": "P6_3mc", "primitive_cell_Å": ["3.0779 0.0000 0.0000", "-1.5390 2.6655 0.0000", "0.0000 0.0000 10.0772"], "supercell_matrix": [[0, 4, 0], [2, -1, -1], [-5, -2, 0]], "nearest_image_Å": 12.3}, "run_times": ["a rough start in PBEsol or PBEsol+U, an HSE06 relaxation, and the couplings in HSE06 and then in the three other methods, and in PBEsol on a mesh, in VASP (160 atoms): 3,171 s on 16 vCPUs (Intel Xeon)."]}